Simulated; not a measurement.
{"material": "amorphous La₀.₉Lu₀.₁O₀.₉₁N₀.₃₉ on GaP", "family": "amorphous insulators on silicon, germanium and other cubic channels", "design": {"channel": "GaP", "host": "La", "guest": "Lu", "share": 0.1, "nitrogen": 0.3}, "what": "band alignment of amorphous La₀.₉Lu₀.₁O₀.₉₁N₀.₃₉ and GaP(001), as the mean of 10 stacks", "method": "A stack is periodic, with two abrupt interfaces on GaP(001), and has no native oxide, interlayer, hydrogen or fixed charge. Both of the channel's faces end in Ga. The insulator has just enough extra anions to take the electrons of the faces' cut bonds. The insulator was melted and quenched between the faces by the learned potential PET-MAD, with every mass set to 25 u, under restraints that keep the channel whole, its back bonds free of anions, the anions apart and the film unpolarised. Then r²SCAN relaxed it for up to about eight steps at one k-point, with the channel's inner planes held, and lined up the two sides by the potentials at their atoms. The insulator's edges are medians over 6 cells of the glass alone, which PET-MAD quenched and r²SCAN relaxed. They are from PBE0 with 1/ε∞ of exact exchange, in one snapshot of PET-MAD's zero-point and 300 K vibrations. The channel's edges are HSE06's at r²SCAN's lattice, with the valence edge raised as spin–orbit coupling raises r²SCAN's. The code is our DFT code, but for the channel's lattice and spin–orbit shift and the glass's ε∞, which are VASP's. The optical permittivity is from r²SCAN in VASP.", "check_against_measurements": {"summary": "This method failed its check, against internal photoemission from one group on 12 channels and photoemission from seven groups on silicon. Between channels, a change in the insulator's conduction edge over the channel's valence edge was 0.68 eV off (root mean square), where 0.5 was allowed and predicting no change gives 0.70. A change of insulator was 0.69 eV off for electrons, against 0.64, and 0.87 for holes, against 0.92. Without silica, both were about twice as far off as predicting no change. Against internal photoemission, the conduction edges of insulators other than silica lay 0.5 eV too low on silicon, on average, and 0.5 eV too high on germanium. Barriers for holes were 0.7 eV too high on average, and Al₂O₃'s and HfO₂'s on silicon 0.9 to 2.3 eV too high. Nine of the alloy channels weren't compared, SiGe among them. The channel's gap, which the barrier for electrons subtracts, is unchecked, as are the density, the permittivity and the bonds.", "properties": {}}, "caveats": ["The potential feels no long-range field, and it sets where the ions near the interface end up, and so the interface's dipole. Melting eight pairs again in r²SCAN moved their mean barriers by up to 0.7 eV, and the standard errors leave that out.", "A stack has a gap if r²SCAN gives it over 0.3 eV at its one k-point. The others are averaged in, and the mean is unsound if they are the majority.", "By our own rule, a cell is partly crystallised if its cations' strongest Bragg peak is over half a perfect crystal's. Glassy ones have 0.15 to 0.4 of it, and some lie between.", "The hybrid's gaps of these glasses can miss those of real films by about 2 eV either way. Silica's is 9.9 eV against a measured 8.9 (Afanas'ev and Stesmans, 2000)."], "percent_of_stacks_with_a_gap": 100.0, "channel_gap_ev": 2.237, "values": {"electron_barrier_ev": 0.329, "hole_barrier_ev": 0.557, "insulator_gap_ev": 3.123, "density_g_cm3": 6.116, "optical_permittivity": 4.983}, "standard_errors_of_sampling": {"electron_barrier_ev": 0.088, "hole_barrier_ev": 0.094, "insulator_gap_ev": 0.06, "density_g_cm3": 0.036, "optical_permittivity": 0.029}, "standard_deviation_between_stacks_ev": 0.241, "with_the_glass_edges_from": {"r2scan": {"electron_barrier_ev": -0.093, "hole_barrier_ev": -0.005}, "hse06": {"electron_barrier_ev": 0.159, "hole_barrier_ev": 0.482}, "dielectric_dependent_pbe0_at_rest": {"electron_barrier_ev": 0.365, "hole_barrier_ev": 0.64}}, "partly_crystallised_but_counted_with_the_rest": {"stacks": "0 of 10", "cells_of_the_glass": "0 of 6"}, "definitions": "The barrier for holes is the channel's valence edge less the insulator's, and that for electrons is the insulator's conduction edge less the channel's. By our own rule, the glass's valence edge passes over one filled level for every 20 anions, which in oxides usually puts it 0.2 to 0.7 eV under the highest, and with nitrogen can put it further. Its conduction edge passes over up to as many empty levels that are spread over fewer than ten atoms.", "run_times": ["r²SCAN and HSE06 on the channel's crystal in our DFT code (8 atoms): 15 s on 16 vCPUs (AMD EPYC).", "melt, quench and vibrations of the glass with PET-MAD, 6 runs (92 atoms): 1,698 to 2,398 s each on 4 vCPUs (AMD EPYC).", "r²SCAN relaxation of the glass in our DFT code, 6 runs (92 atoms): 297 to 1,045 s each on 16 vCPUs (AMD EPYC).", "levels of the glass in our DFT code, once with HSE06 and twice with dielectric-dependent PBE0, 6 runs (92 atoms): 598 to 1,269 s each on 16 vCPUs (AMD EPYC, Intel Xeon).", "melt and quench of the insulator on the channel with PET-MAD, 10 runs (209 atoms): 446 to 1,494 s each on 16 vCPUs (AMD EPYC, Intel Xeon).", "r²SCAN relaxation of the stack in our DFT code, 10 runs (209 atoms): 234 to 808 s each on 16 vCPUs (AMD EPYC, Intel Xeon)."]}